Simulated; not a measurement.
{"formula": "CaCu3Zn2", "space_group": "Cmcm", "property": "relaxed structure and formation energy", "method": {"name": "r²SCAN", "program": "dft", "known_error": "On alloys and other crystals with few anions or none in our tests, it missed measured formation enthalpies by 0.05 eV per atom and volumes by 1.5% on average. Its competing phases and elements may have used any of our builds. Put on one zero, their energies agreed within 0.13 meV per atom in nine of ten, but about one magnetic run in fifty ended in another state."}, "notes": ["A learned potential took the relaxation's first steps, and DFT finished it. No distortion of lower symmetry was looked for, except any that an order of spins or orbitals brings, so the crystal may be unstable against one.", "The hull is built from a list of measured and predicted phases of these elements, in the same method. Most of those were relaxed by a learned potential and then loosely by DFT, which in a few left the potential's cell as it was.", "In our tests the cohesive energies of 22 transition metals missed by 0.4 eV per atom on average, and a compound carries its elements' errors in proportion.", "The states at the Fermi level are averaged over about 0.1 eV.", "A label such as Cu1 counts that element's sites, in the structure's order.", "The formation energy is relative to fcc Ca, fcc Cu and hcp Zn."], "values": {"formation_energy_eV_per_atom": -0.157, "energy_above_hull_meV_per_atom": 43, "cohesive_energy_eV_per_atom": 2.94, "band_gap_eV": 0.0, "states_at_fermi_level_per_eV_per_atom": 0.41, "unenhanced_sommerfeld_coefficient_mJ_per_K2_per_mol_of_atoms": 0.98, "density_g_per_cm3": 6.09, "volume_Å3_per_atom": 16.43, "magnetic_order": "none", "dimensions_of_bonding": 3, "is_polar": false, "nearest_neighbours_Å": {"Cu–Cu": 2.46, "Cu–Zn": 2.46, "Ca–Cu": 3.01}, "neighbours": {"Ca": "9 Cu at 3.01 to 3.20 Å and 4 Zn at 3.33 Å", "Cu1": "4 Cu (2 at 2.46 and 2 at 2.72 Å), 4 Zn at 2.53 Å and 3 Ca (1 at 3.11 and 2 at 3.20 Å)", "Cu2": "3 Cu (1 at 2.46 and 2 at 2.73 Å), 4 Zn (2 at 2.46 and 2 at 2.51 Å) and 3 Ca (1 at 3.01 and 2 at 3.12 Å)", "Zn": "6 Cu (2 at 2.46, 2 at 2.51 and 2 at 2.53 Å), 2 Zn at 2.48 Å and 2 Ca at 3.33 Å"}, "lowest_mixture_of_other_formulas": [{"formula": "Ca2Cu5Zn5", "space_group": "Pmmm", "share_of_atoms": 0.5, "formation_energy_eV_per_atom": -0.22, "structure_is_from": "Alexandria"}, {"formula": "Ca2Cu7Zn3", "space_group": "P2/m", "share_of_atoms": 0.5, "formation_energy_eV_per_atom": -0.181, "structure_is_by_analogy": true}], "energy_above_that_mixture_meV_per_atom": 43}, "structure": {"cell": {"a": 9.597, "b": 8.265, "c": 4.97}, "sites": [["Ca", "4c", 0, 0.1902, 0.25], ["Cu", "4c", 0, 0.5664, 0.25], ["Cu", "8g", 0.1925, 0.7622, 0.25], ["Zn", "8e", 0.2775, 0, 0]], "relaxed_in": "r²SCAN", "before_relaxation": {"source": "a calculated one from the Alexandria database", "space_group": "Cmcm", "cell": {"a": 9.696, "b": 8.364, "c": 5.056}, "sites": [["Ca", "4c", 0, 0.1924, 0.25], ["Cu", "4c", 0, 0.5646, 0.25], ["Cu", "8g", 0.1907, 0.7628, 0.25], ["Zn", "8e", 0.2763, 0, 0]]}}, "notes_on_the_results": {"notes": ["Another structure of this formula, one from Alexandria in space group P6/mmm, lies 43 meV per atom below the crystal. That structure has a formation energy of −0.200 eV per atom and 15.7 Å³ per atom, and is listed with 6 atoms in its primitive cell. On its own mesh of k-points, that structure's gap is zero in r²SCAN.", "No lower state came from starting with parallel spins."]}, "run_times": {"relaxation_and_ground_state": ["The learned potential PET-MAD, first guess at the structure, which DFT may not use (12 atoms): 12 s on 4 vCPUs (AMD EPYC).", "r²SCAN single point, 5 runs (12 atoms): from 10 s (180 k-points, light settings) to 22 s (448 k-points) on 4 vCPUs (AMD EPYC), summing to 71 s.", "r²SCAN relaxation, 2 runs (12 atoms, 5 steps): 19 s (200 k-points) and 20 s (448 k-points) on 16 vCPUs (Intel Xeon).", "r²SCAN single point with band energies (12 atoms, 224 k-points, bands at 185 k-points): 10 s on 16 vCPUs (Intel Xeon).", "Together these used 19 vCPU-minutes."]}}